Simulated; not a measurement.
{"formula": "K7Fe4Te8", "space_group": "Cc", "property": "electric field gradients and quadrupole couplings", "method": {"name": "r²SCAN+rVV10", "program": "dft", "known_error": "In our tests on 74 crystals, none a known magnet or with a U, 83 quadrupole couplings lay typically 10% from the measured ones, but small ones can be far off, and in four salts with nearly degenerate d orbitals Fe's Mössbauer splittings were mostly 1.6 to 3 times too large."}, "notes": ["The gradients are for atoms at rest. Vzz is the tensor's principal value of largest size. A coupling is the size of eQVzz/h, for the isotope's tabulated quadrupole moment Q (Stone, IAEA, INDC(NDS)-0833, 2021). A site's number counts its element's sites in the structure's order.", "Spin–orbit coupling is left out, which can move the gradients at and beside Te. In our tests it moved some heavy elements' by next to nothing, and Bi's in Bi₂Se₃ by over half.", "The gradients are those of the magnetic state, whose order, uneven filling of the orbitals or slight distortion can give a site a gradient or an asymmetry that the structure's symmetry forbids. Where it makes a site's atoms differ, the largest is given. An NQR line leaves out the hyperfine field of that order, which would split it.", "The remaining notes are on the crystal's structure and ground state.", "r²SCAN's large moments can open a gap in a chalcogenide or pnictide of Fe, Co or Ni that is really a metal, as FeSe is, though a real gap may also be over twice as wide.", "r²SCAN+rVV10 can choose the wrong magnetic order, or give one to a crystal that really has none."], "caution": "Some of these results are doubtful; see the notes after them.", "values": {"sites": {"K1": {"Vzz_1e21_V_per_m2": -0.7, "asymmetry": 0.72, "Vzz_axis": "at 37° to its shortest bond (to Te)", "isotope": "39K", "quadrupole_coupling_size_MHz": 1.01, "highest_NQR_line_MHz": 0.549}, "K2": {"Vzz_1e21_V_per_m2": 1.4, "asymmetry": 0.63, "Vzz_axis": "at 89° to its shortest bond (to Te)", "isotope": "39K", "quadrupole_coupling_size_MHz": 2.03, "highest_NQR_line_MHz": 1.08}, "K3": {"Vzz_1e21_V_per_m2": 0.77, "asymmetry": 0.96, "Vzz_axis": "at 16° to its shortest bond (to Te)", "isotope": "39K", "quadrupole_coupling_size_MHz": 1.12, "highest_NQR_line_MHz": 0.64}, "K4": {"Vzz_1e21_V_per_m2": 1.77, "asymmetry": 0.66, "Vzz_axis": "at 87° to its shortest bond (to Te)", "isotope": "39K", "quadrupole_coupling_size_MHz": 2.58, "highest_NQR_line_MHz": 1.38}, "K5": {"Vzz_1e21_V_per_m2": 1.48, "asymmetry": 0.62, "Vzz_axis": "at 89° to its shortest bond (to Te)", "isotope": "39K", "quadrupole_coupling_size_MHz": 2.16, "highest_NQR_line_MHz": 1.15}, "K6": {"Vzz_1e21_V_per_m2": 1.45, "asymmetry": 0.68, "Vzz_axis": "at 87° to its shortest bond (to Te)", "isotope": "39K", "quadrupole_coupling_size_MHz": 2.11, "highest_NQR_line_MHz": 1.13}, "K7": {"Vzz_1e21_V_per_m2": -1.31, "asymmetry": 0.18, "Vzz_axis": "at 15° to its shortest bond (to Fe)", "isotope": "39K", "quadrupole_coupling_size_MHz": 1.91, "highest_NQR_line_MHz": 0.959}, "Fe1": {"Vzz_1e21_V_per_m2": -8.78, "asymmetry": 0.07}, "Fe2": {"Vzz_1e21_V_per_m2": -9.01, "asymmetry": 0.06}, "Fe3": {"Vzz_1e21_V_per_m2": -8.58, "asymmetry": 0.12}, "Fe4": {"Vzz_1e21_V_per_m2": -2.45, "asymmetry": 0.11}, "Te1": {"Vzz_1e21_V_per_m2": 12.3, "asymmetry": 0.24}, "Te2": {"Vzz_1e21_V_per_m2": 11.9, "asymmetry": 0.23}, "Te3": {"Vzz_1e21_V_per_m2": 15.5, "asymmetry": 0.08}, "Te4": {"Vzz_1e21_V_per_m2": -10.2, "asymmetry": 0.86}, "Te5": {"Vzz_1e21_V_per_m2": -10.2, "asymmetry": 0.35}, "Te6": {"Vzz_1e21_V_per_m2": -8.94, "asymmetry": 0.78}, "Te7": {"Vzz_1e21_V_per_m2": 12.9, "asymmetry": 0.14}, "Te8": {"Vzz_1e21_V_per_m2": 12.2, "asymmetry": 0.15}}}, "structure": {"cell": {"a": 17.15, "b": 17.162, "c": 8.659, "beta": 92.04}, "sites": [["K", "4a", 0, 0.0046, 0], ["K", "4a", 0.0043, 0.2489, 0.0226], ["K", "4a", 0.0134, 0.4835, 0.5877], ["K", "4a", 0.0212, 0.2403, 0.5088], ["K", "4a", 0.2415, 0.0096, 0.513], ["K", "4a", 0.2485, 0.4924, 0.5699], ["K", "4a", 0.2577, 0.2532, 0.5441], ["Fe", "4a", 0.2025, 0.1992, 0.9248], ["Fe", "4a", 0.2043, 0.3049, 0.137], ["Fe", "4a", 0.3095, 0.3038, 0.9291], ["Fe", "4a", 0.3222, 0.1848, 0.1711], ["Te", "4a", 0.1156, 0.1086, 0.7484], ["Te", "4a", 0.1198, 0.3881, 0.318], ["Te", "4a", 0.1631, 0.3455, 0.8487], ["Te", "4a", 0.1747, 0.1584, 0.2131], ["Te", "4a", 0.3491, 0.1554, 0.8847], ["Te", "4a", 0.3529, 0.3315, 0.2196], ["Te", "4a", 0.3979, 0.1017, 0.3578], ["Te", "4a", 0.3986, 0.3831, 0.7477]], "relaxed_in": "r²SCAN+rVV10", "starting_structure": "a calculated one from the Materials Project"}, "ground_state": {"method": "r²SCAN+rVV10", "program": "dft", "energy_above_hull_meV_per_atom": 0, "magnetic_order": "ferrimagnetic"}, "notes_on_the_results": {"notes": ["Where the asymmetry is near 1, Vzz's sign and axis say little.", "The remaining notes are on the crystal's structure and ground state.", "The crystal's relaxation began in space group P4_2/nmc with 38 atoms in the primitive cell, and didn't keep that symmetry."]}, "run_times": {"this_property": ["r²SCAN+rVV10 single point with electric field gradients (38 atoms, 30 k-points, spin-polarised): 5.7 min on 16 vCPUs (Intel Xeon)."]}}